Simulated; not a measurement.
{"formula": "Sr3Po2Se", "space_group": "P-3m1", "property": "spin–orbit splittings at the band edges", "method": {"name": "r²SCAN with spin–orbit coupling", "program": "dft", "known_error": "In our tests on 11 semiconductors with no atom heavier than tellurium, r²SCAN's split-off energies were typically 5% under the measured ones (in Carrier and Wei, arXiv:cond-mat/0403409), while its gaps are usually too narrow, and its spin splittings have had only one test against measurement (Sakano et al., arXiv:1205.3005)."}, "notes": ["The bands, and so the gap, were made self-consistent with spin–orbit coupling, with no atom moved.", "The crystal has an inversion, which with time reversal keeps every level twofold, so no band's spins are split.", "The remaining notes are on the crystal's structure and ground state.", "Nearly all the compounds of Po from which the hull is built are copies of like elements' compounds, so a missing competing phase is likelier than usual.", "Without spin–orbit coupling, the gap in r²SCAN+rVV10 of a compound of Pb, Bi or Po can be far wider than the real one, as it is in PbTe and Bi₂Te₃.", "With spin–orbit coupling a gap in r²SCAN+rVV10 is usually too narrow, so it needn't be nearer the real one than the gap without."], "structure": {"cell": {"a": 4.672, "c": 11.507}, "sites": [["Sr", "1a", 0, 0, 0], ["Sr", "2d", "1/3", "2/3", 0.3511], ["Po", "2d", "1/3", "2/3", 0.8247], ["Se", "1b", 0, 0, 0.5]], "relaxed_in": "r²SCAN+rVV10", "starting_structure": "a guess, made by putting other elements into another crystal's structure, with its cell estimated from like compounds, by learned potentials and a fit to DFT's volumes"}, "values": {"r²SCAN_gap_without_the_coupling_eV": 1.87, "r²SCAN_gap_with_the_coupling_eV": 1.17, "valence_top_at": "Γ", "conduction_bottom_at": "M", "valence_spin_splitting_meV": 0, "valence_spin_splitting_coefficient_α_eV_Å": 0, "conduction_spin_splitting_meV": 0, "conduction_spin_splitting_coefficient_α_eV_Å": 0}, "ground_state": {"method": "r²SCAN+rVV10", "program": "dft", "energy_above_hull_meV_per_atom": 26, "magnetic_order": "none"}, "notes_on_the_results": {"notes": ["Without the coupling, neither edge is a threefold level that lies clear of the other bands, so no split-off energy is given."]}, "run_times": {"this_property": ["r²SCAN single point, 2 runs (6 atoms): 10 s (50 k-points) and 21 s (243 k-points) on 4 vCPUs (Intel Xeon).", "r²SCAN single point with band energies, 2 runs (6 atoms, 50 k-points): 13 s (bands at 19 k-points) and 19 s (bands at 52 k-points) on 4 vCPUs (Intel Xeon).", "r²SCAN+SOC single point with band energies (6 atoms, 50 k-points, with a search for the band edges over many further k-points): 2.7 min on 16 vCPUs (Intel Xeon).", "Together these used 47 vCPU-minutes."]}}